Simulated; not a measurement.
{"formula": "Na2In2SiS6", "space_group": "Cc", "property": "the gap and the moments in a hybrid functional", "method": {"name": "a hybrid functional, starting from the crystal as relaxed in r²SCAN", "program": "dft", "settings": {"hybrid": "B3LYP"}, "run_in": "B3LYP", "as_run": ["The DFT code calculated the crystal as relaxed in r²SCAN, with no atom moved, in B3LYP, which has 20% exact exchange at every range, with parameters fitted to molecules."], "in_general": "Bands and any moments are made self-consistent in the hybrid from the ground state's magnetic order, with atoms held and without spin–orbit coupling. The less a crystal screens, the more exact exchange it needs. In our tests against 125 nonmagnetic solids' measured gaps, HSE06 was mostly nearer where PBE0 gave under 5 eV, which averaged 0.5 too wide. PBE0 was nearer above. Beyond 6.5 eV both fell short. The DFT code gives the levels and the moments, and our own scripts find the band edges among them."}, "notes": ["The DFT code calculated the crystal as relaxed in r²SCAN, with no atom moved, in B3LYP, which has 20% exact exchange at every range, with parameters fitted to molecules."], "structure": {"cell": {"a": 12.023, "b": 7.901, "c": 12.318, "beta": 108.26}, "sites": [["Na", "4a", 0, 0.0718, 0], ["Na", "4a", 0.2199, 0.2915, 0.6811], ["In", "4a", 0.0433, 0.4116, 0.3175], ["In", "4a", 0.3606, 0.0524, 0.0157], ["Si", "4a", 0.2978, 0.2176, 0.2592], ["S", "4a", 0.0235, 0.279, 0.4901], ["S", "4a", 0.2235, 0.0071, 0.3188], ["S", "4a", 0.2243, 0.2354, 0.079], ["S", "4a", 0.256, 0.4432, 0.3359], ["S", "4a", 0.421, 0.2045, 0.6333], ["S", "4a", 0.4841, 0.2181, 0.3083]], "relaxed_in": "r²SCAN", "starting_structure": "a measured one from the Crystallography Open Database"}, "values": {"band_gap_by_B3LYP_in_eV": 3.73}, "notes_on_the_results": {"notes": ["Band gap (B3LYP): 3.73 eV, direct, at Γ. r²SCAN's own gap is 2.85 eV, and direct."]}, "run_times": {"this_calculation": ["B3LYP single point with band energies (22 atoms, 24 k-points, bands at 2 k-points): 36 s on 32 vCPUs (AMD EPYC)."]}}